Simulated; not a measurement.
{"material": "amorphous Hf₀.₆La₀.₄O₁.₈ on GaN", "family": "amorphous insulators on GaN and silicon carbide", "design": {"channel": "GaN", "host": "Hf", "guest": "La", "share": 0.4, "nitrogen": 0}, "what": "one cell of amorphous Hf₀.₆La₀.₄O₁.₈", "formula": "Hf21La14O63", "method": "Quenched from the melt with the learned potential PET-MAD, which also gave the vibrations, and relaxed with its cell in r²SCAN (our DFT code). The gap with vibrations is from one snapshot, so its difference from the gap at rest is noisy. A gap is at Γ. It passes over one filled level for every 20 anions, and up to as many empty ones that are spread over fewer than ten atoms. The optical permittivity is from r²SCAN in VASP.", "check_against_measurements": {"summary": "Barriers for holes were compared with 18 photoemission values from three groups, mostly of simple oxides on GaN. A change of insulator within one group's values was 0.63 eV off, against 1.03 eV for predicting no change, but among the metal oxides alone it was hardly better than predicting no change. Barriers for electrons failed the same check (1.6 eV off, no better than no change), and oxynitrides, the interface's own dipole and the other properties are unchecked.", "properties": {"barrier for holes": {"bar": "missed, with an error in a change of 0.63 eV, where 0.5 was allowed and predicting no change gives 1.03", "least_change_taken_as_resolved": "0.65 eV"}}, "failed": {"barrier for electrons": "an error in a change of 1.63 eV, against a bar of 0.50 and 1.60 for predicting no change"}}, "known_limit": "Against 12 measured cases on GaN and SiC, ten of this method's conduction edges were within about 0.8 eV, as often high as low. MgO's was about 3 eV too low, and that of an oxide of Al and Ti 1.5 eV too high. So a change in the barrier for electrons between insulators was no better than predicting none.", "caveats": ["By our own rule, a cell is partly crystallised if its cations' strongest Bragg peak is over half a perfect crystal's. Glassy ones have 0.15 to 0.4 of it, and some lie between.", "The hybrid's gaps of these glasses can miss those of real films by about 2 eV either way. Silica's is 9.9 eV against a measured 8.9 (Afanas'ev and Stesmans, 2000), and MgO's barriers on GaN are 2.3 eV for holes and 0.1 for electrons, against a measured 1.2 and 2.8 (Supardan and colleagues, 2019)."], "quench_ps": 13.8, "partly_crystallised": false, "density_g_cm3": 7.739, "optical_permittivity_zz": 4.068, "gap_ev": {"r2scan": 4.394, "hse06": 5.47, "dielectric_dependent_pbe0": 6.183, "dielectric_dependent_pbe0_with_vibrations": 6.016}, "cations": {"Hf": {"anions_around": 6.19, "median_bond_angstrom": 2.093}, "La": {"anions_around": 7.286, "median_bond_angstrom": 2.478}}, "largest_force_left_ev_angstrom": 0.051, "structure_from_learned_potential": {"lattice_angstrom": [[11.287, 0.0, 0.0], [0.0, 11.287, 0.0], [0.0, 0.0, 11.287]], "sites_fractional": [["O", 0.9095, 0.6051, 0.0232], ["O", 0.8384, 0.04, 0.255], ["O", 0.1722, 0.9268, 0.6651], ["O", 0.4644, 0.7658, 0.4684], ["Hf", 0.0098, 0.5834, 0.8734], ["La", 0.4728, 0.6272, 0.021], ["O", 0.6726, 0.134, 0.0814], ["Hf", 0.5282, 0.2345, 0.0597], ["Hf", 0.1251, 0.5162, 0.3589], ["O", 0.1666, 0.2946, 0.0804], ["O", 0.701, 0.0472, 0.4867], ["Hf", 0.2063, 0.4804, 0.0634], ["O", 0.8743, 0.3558, 0.9309], ["O", 0.1392, 0.648, 0.0141], ["O", 0.3073, 0.553, 0.3991], ["Hf", 0.7629, 0.7165, 0.953], ["O", 0.7653, 0.5549, 0.5714], ["O", 0.6842, 0.249, 0.6804], ["Hf", 0.1457, 0.8888, 0.2818], ["La", 0.0148, 0.1975, 0.2745], ["O", 0.9349, 0.8794, 0.552], ["O", 0.3647, 0.6868, 0.6726], ["La", 0.4594, 0.4191, 0.3101], ["O", 0.1807, 0.1552, 0.5744], ["La", 0.2074, 0.8384, 0.9178], ["Hf", 0.2742, 0.1458, 0.0749], ["La", 0.0914, 0.3438, 0.6243], ["O", 0.5591, 0.4559, 0.729], ["Hf", 0.8066, 0.4484, 0.4272], ["O", 0.9757, 0.8188, 0.3125], ["O", 0.1022, 0.4392, 0.9207], ["O", 0.0805, 0.8578, 0.1066], ["O", 0.7113, 0.8266, 0.38], ["Hf", 0.8632, 0.928, 0.3945], ["Hf", 0.3261, 0.8523, 0.6049], ["La", 0.5941, 0.654, 0.6391], ["La", 0.7829, 0.4287, 0.1099], ["O", 0.8308, 0.6322, 0.8131], ["Hf", 0.6901, 0.719, 0.2291], ["O", 0.1444, 0.5505, 0.55], ["O", 0.9787, 0.4897, 0.7221], ["La", 0.7793, 0.4205, 0.7569], ["La", 0.3074, 0.1255, 0.4022], ["Hf", 0.542, 0.3254, 0.588], ["Hf", 0.8084, 0.1706, 0.5807], ["O", 0.4116, 0.9955, 0.5353], ["O", 0.4861, 0.4914, 0.5204], ["O", 0.6707, 0.3228, 0.453], ["O", 0.597, 0.861, 0.6446], ["O", 0.2071, 0.0443, 0.9468], ["O", 0.1067, 0.2267, 0.7999], ["O", 0.7281, 0.5581, 0.3016], ["O", 0.3403, 0.4968, 0.9328], ["O", 0.2405, 0.8171, 0.4462], ["O", 0.4045, 0.8179, 0.0021], ["La", 0.6775, 0.1672, 0.3002], ["Hf", 0.0325, 0.2738, 0.9474], ["O", 0.9285, 0.106, 0.6848], ["O", 0.1982, 0.0689, 0.2154], ["La", 0.9698, 0.6706, 0.6012], ["O", 0.8487, 0.3286, 0.2849], ["O", 0.8851, 0.3318, 0.5583], ["O", 0.1061, 0.01, 0.4039], ["O", 0.3423, 0.5304, 0.1701], ["O", 0.1613, 0.6928, 0.2735], ["O", 0.9597, 0.5454, 0.4158], ["O", 0.9203, 0.1063, 0.4519], ["O", 0.3743, 0.2398, 0.9398], ["O", 0.608, 0.339, 0.1882], ["O", 0.1442, 0.3418, 0.3822], ["O", 0.5239, 0.9978, 0.309], ["O", 0.371, 0.9193, 0.7735], ["O", 0.8382, 0.7729, 0.1344], ["O", 0.9669, 0.1598, 0.0691], ["O", 0.5997, 0.7105, 0.8616], ["O", 0.6325, 0.8533, 0.0982], ["Hf", 0.5685, 0.922, 0.4754], ["Hf", 0.348, 0.7168, 0.3333], ["O", 0.7736, 0.8827, 0.8986], ["O", 0.4415, 0.2638, 0.4503], ["O", 0.0753, 0.7179, 0.7858], ["O", 0.0654, 0.5056, 0.1865], ["Hf", 0.0141, 0.6969, 0.1499], ["O", 0.5051, 0.7142, 0.2341], ["Hf", 0.3201, 0.543, 0.5854], ["Hf", 0.4753, 0.9121, 0.1511], ["La", 0.8379, 0.9968, 0.0566], ["Hf", 0.4296, 0.3767, 0.8339], ["O", 0.4485, 0.2362, 0.7124], ["O", 0.4427, 0.0571, 0.0572], ["O", 0.3196, 0.8632, 0.2302], ["O", 0.573, 0.3686, 0.9502], ["Hf", 0.0492, 0.0227, 0.5786], ["O", 0.3949, 0.2433, 0.1897], ["O", 0.6727, 0.607, 0.0749], ["La", 0.2845, 0.1164, 0.7601], ["La", 0.5612, 0.9113, 0.8467], ["O", 0.2982, 0.4118, 0.6944]]}, "structure_after_r2scan": {"lattice_angstrom": [[11.254, -0.036, 0.312], [-0.036, 11.188, 0.003], [0.312, 0.003, 11.427]], "sites_fractional": [["O", 0.9035, 0.6074, 0.0249], ["O", 0.8202, 0.0422, 0.2614], ["O", 0.1758, 0.929, 0.6798], ["O", 0.4677, 0.7752, 0.4805], ["Hf", 0.0014, 0.5729, 0.8698], ["La", 0.4638, 0.6295, 0.0338], ["O", 0.6713, 0.1437, 0.079], ["Hf", 0.5266, 0.2375, 0.0542], ["Hf", 0.1364, 0.5241, 0.3515], ["O", 0.1592, 0.2942, 0.0769], ["O", 0.7118, 0.052, 0.4848], ["Hf", 0.1984, 0.4809, 0.055], ["O", 0.8749, 0.3582, 0.9337], ["O", 0.1312, 0.6466, 0.0104], ["O", 0.3135, 0.5597, 0.3932], ["Hf", 0.7574, 0.7203, 0.9577], ["O", 0.7695, 0.5513, 0.5685], ["O", 0.7002, 0.2553, 0.6671], ["Hf", 0.138, 0.8974, 0.2617], ["La", 0.0149, 0.2235, 0.2683], ["O", 0.933, 0.875, 0.5503], ["O", 0.3846, 0.6767, 0.6897], ["La", 0.4222, 0.401, 0.3084], ["O", 0.1878, 0.1498, 0.5645], ["La", 0.2018, 0.8343, 0.9147], ["Hf", 0.2699, 0.1463, 0.0693], ["La", 0.0931, 0.3329, 0.626], ["O", 0.5605, 0.4589, 0.7217], ["Hf", 0.8167, 0.4607, 0.4183], ["O", 0.9708, 0.8285, 0.3028], ["O", 0.1035, 0.435, 0.9133], ["O", 0.0753, 0.8565, 0.0957], ["O", 0.7033, 0.8258, 0.3857], ["Hf", 0.8574, 0.931, 0.3979], ["Hf", 0.3357, 0.843, 0.6269], ["La", 0.5973, 0.6573, 0.6399], ["La", 0.7719, 0.433, 0.1087], ["O", 0.8237, 0.6266, 0.8211], ["Hf", 0.6808, 0.7237, 0.234], ["O", 0.1411, 0.5241, 0.5406], ["O", 0.9683, 0.4775, 0.7218], ["La", 0.762, 0.4164, 0.7754], ["La", 0.3156, 0.1032, 0.3941], ["Hf", 0.5485, 0.3262, 0.5777], ["Hf", 0.8239, 0.186, 0.5532], ["O", 0.4067, 0.9937, 0.5477], ["O", 0.4771, 0.4845, 0.5177], ["O", 0.6913, 0.3213, 0.4536], ["O", 0.597, 0.8708, 0.6492], ["O", 0.2086, 0.0423, 0.9479], ["O", 0.1087, 0.2147, 0.8021], ["O", 0.7382, 0.5685, 0.2966], ["O", 0.3414, 0.5043, 0.9302], ["O", 0.2428, 0.7384, 0.5197], ["O", 0.3823, 0.8173, 0.0345], ["La", 0.6618, 0.1758, 0.3], ["Hf", 0.0303, 0.2706, 0.9459], ["O", 0.9402, 0.1306, 0.6598], ["O", 0.176, 0.0743, 0.2126], ["La", 0.9788, 0.6643, 0.5978], ["O", 0.844, 0.3391, 0.2682], ["O", 0.9209, 0.3302, 0.5015], ["O", 0.1477, 0.9604, 0.4245], ["O", 0.3267, 0.5116, 0.165], ["O", 0.1728, 0.71, 0.278], ["O", 0.9668, 0.5644, 0.4053], ["O", 0.9497, 0.0893, 0.435], ["O", 0.3726, 0.2446, 0.9399], ["O", 0.5873, 0.3484, 0.1824], ["O", 0.1725, 0.3499, 0.3503], ["O", 0.525, 0.0029, 0.3168], ["O", 0.3732, 0.9112, 0.79], ["O", 0.8312, 0.7773, 0.136], ["O", 0.9627, 0.1614, 0.0712], ["O", 0.5972, 0.7176, 0.8722], ["O", 0.6265, 0.8572, 0.1009], ["Hf", 0.5709, 0.9311, 0.4828], ["Hf", 0.3429, 0.7335, 0.3591], ["O", 0.7752, 0.8876, 0.9032], ["O", 0.4676, 0.2425, 0.4431], ["O", 0.0762, 0.7034, 0.7802], ["O", 0.062, 0.5159, 0.1875], ["Hf", 0.004, 0.6954, 0.1481], ["O", 0.4933, 0.7204, 0.2445], ["Hf", 0.3148, 0.5542, 0.5837], ["Hf", 0.4694, 0.9164, 0.1564], ["La", 0.8333, 0.9994, 0.0668], ["Hf", 0.4265, 0.3822, 0.8267], ["O", 0.4535, 0.2394, 0.7078], ["O", 0.4457, 0.0542, 0.0487], ["O", 0.322, 0.8944, 0.2747], ["O", 0.5775, 0.368, 0.937], ["Hf", 0.0583, 0.0116, 0.5751], ["O", 0.3879, 0.2239, 0.1894], ["O", 0.662, 0.6128, 0.0815], ["La", 0.2875, 0.1123, 0.7535], ["La", 0.567, 0.9177, 0.8534], ["O", 0.2966, 0.4199, 0.6963]]}, "run_times": ["r²SCAN and HSE06 on the channel's crystal in our DFT code (4 atoms): 11 s on 16 vCPUs (Intel Xeon).", "melt, quench and vibrations of the glass with PET-MAD, 6 runs (98 atoms): 1,473 to 1,861 s each on 4 vCPUs (AMD EPYC).", "r²SCAN relaxation of the glass in our DFT code, 6 runs (98 atoms): 194 to 507 s each on 16 vCPUs (AMD EPYC, Intel Xeon).", "levels of the glass in our DFT code, once with HSE06 and twice with dielectric-dependent PBE0, 6 runs (98 atoms): 481 to 1,260 s each on 16 vCPUs (AMD EPYC, Intel Xeon).", "melt and quench of the insulator on the channel with PET-MAD, 10 runs (275 atoms): 713 to 2,012 s each on 16 vCPUs (AMD EPYC, Intel Xeon).", "r²SCAN relaxation of the stack in our DFT code, 10 runs (365 atoms): 446 to 1,000 s each on 16 vCPUs (AMD EPYC, Intel Xeon)."]}